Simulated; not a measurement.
{"material": "amorphous In₅₅Si₂₅Al₁₃Zn₇ oxide", "nominal_atomic_percent": {"Al": 5.02, "In": 21.24, "O": 61.39, "Si": 9.65, "Zn": 2.7}, "how_its_cells_were_made": "The learned potential PET-MAD-S 1.6 cooled 6 melts of about 99 atoms (starting temperature 3300 to 4200 K) at 81 to 220 K/ps, with its pressure corrected to DFT's, to 45% of their starting temperature, and then to 300 K in a few ps. VASP, in r²SCAN+rVV10 without spin, then relaxed each glass's atoms and volume at 0 K. Springs kept the hot anions from pairing. So fast a quench leaves more disorder than a real glass has, and the composition may really crystallise or unmix.", "cell": "Number 3 of 6. One cell's values scatter about the glass's.", "atoms_in_the_cell": {"Al": 5, "In": 21, "O": 61, "Si": 10, "Zn": 2}, "structure": {"method": "A learned potential's quench, last relaxed in r²SCAN+rVV10 by our DFT code.", "cubic_cell_side_angstrom": 10.785, "positions_angstrom": {"Al": [[2.33, 8.83, 5.32], [4.59, 9.28, 8.78], [1.8, 5.49, 9.63], [0.37, 5.82, 1.59], [7.53, 0.56, 4.84]], "In": [[5.53, 6.25, 9.34], [4.87, 8.37, 1.34], [10.15, 1.85, 6.71], [10.67, 3.18, 10.04], [9.81, 5.46, 4.97], [7.68, 4.94, 0.68], [4.25, 0.35, 5.4], [1.88, 8.96, 0.25], [0.27, 3.01, 3.45], [5.9, 8.27, 6.0], [7.82, 4.09, 7.72], [10.24, 10.59, 9.46], [9.56, 9.12, 6.05], [8.68, 7.1, 8.26], [6.46, 0.81, 7.59], [3.88, 4.84, 1.11], [2.61, 1.1, 8.58], [7.22, 9.58, 10.74], [4.9, 3.92, 6.14], [5.96, 5.73, 3.88], [4.54, 1.11, 1.04]], "O": [[4.1, 8.98, 5.13], [5.15, 6.25, 5.68], [9.17, 3.46, 4.33], [6.24, 10.46, 5.71], [6.41, 1.99, 0.71], [8.7, 3.15, 0.16], [4.33, 1.29, 3.49], [1.41, 7.14, 9.39], [3.8, 10.44, 7.73], [7.03, 2.34, 9.0], [9.55, 3.07, 8.24], [8.42, 9.87, 4.28], [4.0, 1.95, 9.87], [6.75, 7.78, 3.79], [0.34, 7.65, 1.18], [8.6, 8.59, 1.97], [0.17, 10.28, 0.66], [9.11, 8.46, 10.2], [2.23, 10.72, 5.39], [4.88, 1.93, 6.68], [1.31, 9.57, 8.94], [0.52, 9.26, 4.84], [7.78, 8.45, 6.96], [3.82, 8.78, 10.29], [6.88, 4.05, 5.28], [2.2, 7.97, 6.91], [6.38, 7.56, 0.14], [5.71, 4.51, 8.01], [0.4, 4.12, 5.86], [9.3, 7.45, 4.39], [8.43, 0.52, 10.38], [1.66, 2.23, 7.04], [2.9, 8.45, 2.12], [3.59, 2.97, 1.77], [10.49, 7.85, 7.53], [7.23, 1.8, 3.67], [9.27, 6.19, 1.06], [0.79, 1.43, 9.56], [8.74, 5.65, 6.72], [1.25, 0.12, 2.9], [0.74, 4.86, 0.13], [2.18, 2.75, 4.08], [5.73, 4.71, 0.13], [4.49, 4.01, 4.01], [2.17, 5.88, 1.99], [8.05, 1.45, 6.29], [1.21, 4.4, 8.43], [2.96, 4.64, 6.58], [4.48, 6.52, 2.54], [2.37, 7.16, 4.41], [5.79, 10.18, 1.39], [7.77, 5.64, 9.35], [6.15, 10.13, 9.04], [10.75, 5.07, 3.1], [7.25, 4.47, 2.78], [3.5, 5.52, 9.98], [0.44, 2.16, 1.47], [10.62, 1.19, 4.76], [9.99, 10.65, 7.42], [2.57, 0.31, 0.75], [5.05, 7.77, 7.97]], "Si": [[9.53, 7.79, 0.87], [7.6, 3.33, 3.99], [2.89, 7.02, 2.89], [8.25, 8.38, 3.58], [1.18, 8.15, 8.16], [1.58, 3.86, 6.93], [1.09, 0.67, 1.38], [0.91, 0.04, 4.45], [7.64, 1.96, 10.51], [3.62, 2.75, 3.4]], "Zn": [[5.23, 3.26, 9.46], [3.29, 6.48, 6.14]]}}, "density": {"method": "The volume that VASP's r²SCAN+rVV10 gave after the learned potential's quench.", "known_error": "It was 4% from the measured density (root mean square) in 45 oxide glasses and dense films.", "g_per_cm3": 5.21}, "thermal_conductivity": {"method": "Calculated by the harmonic theory of Allen and Feldman, in r²SCAN+rVV10 without spin, by our plane-wave PAW DFT code. That relaxed the cell's atoms again at its volume, to 0.003 eV/Å, and found its force constants by perturbation theory, at 500 eV and Γ. They were interpolated to 4×4×4 wavevectors, with the long-ranged forces of the Born charges. A mode's diffusivity sums its couplings to the others by the heat flux, and we gave that sum's delta function a Gaussian's standard deviation of 1.2 meV, which is four spacings of the lower half of the modes. The modes have Bose–Einstein statistics, and the structure is frozen at every temperature. Anharmonicity, the long free paths of sound waves, any electrons' heat and a film's interfaces are left out.", "known_error": "It usually reads low, and it failed its check on films. For about 55 bulk oxide glasses at room temperature, it gave a median 0.8 of the measured value, and 0.65 to 1.1 for eight in ten. About a quarter of those were measured as diffusivities, which we multiplied by our own heat capacities. For 19 oxide and nitride films the median was 0.8 too, but that range was 0.5 to 1.6, and it predicted the changes between one laboratory's films no better than assuming none. In–Zn and In–Ga–Zn oxides read 0.45 to 0.75, and no oxide of Hf or Zr could be checked. Other temperatures are nearly unchecked, and the cold values can be much lower still, as Si₃N₄'s was at 100 K.", "at_300_k_w_per_m_k": 0.677, "along_x_y_and_z_at_300_k_w_per_m_k": [0.66, 0.699, 0.673], "by_temperature_w_per_m_k": {"100 K": 0.382, "150 K": 0.502, "200 K": 0.582, "250 K": 0.638, "300 K": 0.677, "400 K": 0.728, "500 K": 0.757, "600 K": 0.775}}, "dielectric_response": {"method": "Perturbation theory in r²SCAN+rVV10 by our DFT code, on a shifted 2×2×2 mesh, with the ions' part from the harmonic modes at Γ. One soft mode can dominate that part in a cell.", "known_error": "These weren't themselves checked against measurements. In 356 oxide cells both constants were a median 2% above those of a method in VASP, whose static constant erred by about 25% against measured oxides. That one was 1.6 to 1.8 times too high for five of nine films with much La or Zr, and only 0.4 to 0.6 of the four highest measured constants, those of Nb₂O₅, SrTa₂O₆, LaLuO₃ and a bismuth borate.", "electronic_dielectric_constant": 3.49, "static_dielectric_constant": 11.0, "mean_born_charges_e": {"Al": 2.79, "In": 3.21, "O": -1.94, "Si": 3.26, "Zn": 2.1}}, "notes_on_the_results": {"remarks": ["1 of the 6 melts showed Bragg peaks at first, and ended amorphous only when cooled again, faster."]}, "run_times": ["r²SCAN+rVV10 relaxation, perturbation theory with a field and Allen–Feldman sums in our DFT code (99 atoms): 510 s on 16 vCPUs (AMD EPYC)."]}